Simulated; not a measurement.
{"formula": "RhPb2", "space_group": "I4/mcm", "property": "optical response and colour of a metal", "method": {"name": "r²SCAN", "program": "dft", "known_error": "In our tests on 21 metals, its reflectance near 633 nm missed the measured one by 4 percentage points in the median, but by 19 to 28 in copper, TiN and AuAl₂, and in an earlier test by 38 in VN."}, "notes": ["The spectrum is that of independent particles, without local fields or spin–orbit coupling. The free electrons' damping isn't calculated, but taken as 0.1 eV. The transitions between bands are smeared by 0.1 eV, and their lifetimes, which would smooth peaks and dips, are left out.", "A reflectance is a flat surface's at normal incidence, and the colour is that of its mirror reflection in daylight. They and ε are means over polarisations. The film is free-standing and has that mean ε, and the sunlight is AM1.5G. The sphere is far smaller than the wavelength, and a value for a range is a mean over photon energy. The dip is the lowest clear local minimum from 390 to 750 nm, and its place is only rough.", "The lowest plasmon is taken as the first energy at which ε₁ rises through zero with an ε₂ under 2, or under 5 if that zero is sharp. The strongest peak of energy loss can lie far higher. Over 8 eV ε₁ often grazes zero, so the plasmon can be many eV wide, and another zero could have counted. Its energy hasn't been tested against measurement."], "structure": {"cell": {"a": 6.722, "c": 5.886}, "sites": [["Rh", "4a", 0, 0, 0.25], ["Pb", "8h", 0.1657, 0.6657, 0]], "relaxed_in": "r²SCAN", "starting_structure": "a measured one from the Crystallography Open Database"}, "values": {"unscreened_plasma_energy_of_free_electrons_eV": 4.53, "least_unscreened_plasma_energy_over_polarisations_eV": 3.78, "polarisation_of_plasmon_and_onset": "across c", "lowest_plasmon_eV": 12.31, "interband_onset_eV": null, "reflectance_percent": {"450 nm": 58, "550 nm": 59, "633 nm": 63, "650 nm": 63}, "permittivity_at_633_nm": {"ε1": -7.6, "ε2": 22}, "dip_in_reflectance": {"wavelength_nm": 390, "reflectance_percent": 54}, "interband_ε2": {"0.5 eV": 96, "0.75 eV": 68, "1 eV": 51, "1.25 eV": 44, "1.5 eV": 29, "2 eV": 21, "3 eV": 17, "5 eV": 7.7}, "plasmonic_quality_−ε1/ε2_at_633_nm": 0.34, "colour_CIELAB": {"L*": 82, "a*": 1, "b*": 2, "C*": 2}, "sunlight_absorbed_by_an_opaque_piece_percent": 35, "daylight_through_a_10_nm_film_percent": 21, "width_of_hyperbolic_range_eV": 0.0, "absorption_of_a_small_sphere_in_water_um2_per_um3": {"400 to 700 nm": 13, "700 to 1350 nm": 3.8}, "mean_interband_ε2_from_800_to_2500_nm": 54}, "ground_state": {"method": "r²SCAN", "program": "dft", "energy_above_hull_meV_per_atom": 13, "magnetic_order": "none"}, "notes_on_the_results": {"notes": ["The DFT code found the electrons' ground state again for the spectrum, with its own PAW datasets, at the structure that an earlier build had relaxed. The spectrum's ε₁ includes, at each photon energy, the part from the empty bands above those that are summed, and from the atoms' cores where their datasets allow that.", "The free electrons' plasma energy is 4.53 eV (4.9 across c and 3.8 along c). The plasmon is given for light polarised across c, where the crystal conducts best. With the transitions between bands, the lowest plasmon lies at 12.31 eV, where that polarisation's ε₁ rises through zero and ε₂, with the free electrons' part, is 1.0.", "For light polarised across c, the ε₂ of the transitions between bands is already over 1 at 0.3 eV, the lowest energy that is looked at, so no onset is given. A clear window, in which it stays under 1 just above the plasmon, is looked for only where the plasmon lies under 5 eV.", "At 633 nm, by axis, ε is −14 + 24i across c and 4.6 + 20i along c. Depending on the polarisation, it reflects 69% across c and 50% along c, a contrast of 18 points by the unrounded values.", "The absorption of a small sphere of it in water has no strong, clear peak between 0.5 and 5 eV, but rises to 63 μm² per μm³ by 5 eV. The sphere's plasmon needs ε₁ near −3.5 and a small ε₂.", "From 1.63 eV to 2.90 eV, ε₁ is negative for one polarisation and positive for another, and that is the widest of several such stretches. But to count as hyperbolic it has to be larger in size than ε₂ in both, and no such range is 0.05 eV wide. Within that stretch it comes nearest at 2.20 eV, where ε is −9.1 + 20i across c and 8.0 + 21i along c.", "ε₁ only grazes zero at the plasmon of 12.31 eV, so a small change in ε₁ would remove that crossing. At energies just above the plasmon it stays under 0.03, and it turns negative again at 12.71 eV. Its widest positive stretch after that is from 13.38 eV to the spectrum's end, at 24.00 eV."]}, "run_times": {"this_property": ["r²SCAN single point with independent-particle optics (6 atoms, 8×8×8 k-mesh, 51 empty bands, k·p interpolation between the k-points): 77 s on 16 vCPUs (Intel Xeon)."]}}